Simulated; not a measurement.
{"formula": "Y3RuAl3Sn2", "space_group": "P-62m", "property": "Bader charges", "method": {"name": "r²SCAN, with Bader's analysis of the density", "program": "our DFT code", "known_error": "In our tests on over 100 crystals, our DFT code's and VASP's mean charges of an element differed by 0.01 e in the median, and by about 0.3 e at most, in perchlorates, where our DFT code's match a calculation with all the electrons."}, "notes": ["A Bader charge is not an oxidation state: in a salt it's usually smaller, and in an alloy it also counts how the atoms share the space.", "Our own script averages the atoms' charges, and gives any maximum of the density on a bond between two like atoms of a non-metal or metalloid to those atoms.", "Electrons between the atoms, as in an electride, count as an atom's unless the density has a maximum there.", "The values leave out spin–orbit coupling."], "structure": {"cell": {"a": 7.233, "c": 4.362}, "sites": [["Y", "3f", 0.3967, 0, 0], ["Ru", "1a", 0, 0, 0], ["Al", "3g", 0.7843, 0, 0.5], ["Sn", "2d", "1/3", "2/3", 0.5]], "relaxed_in": "r²SCAN", "starting_structure": "a calculated one from the Alexandria database"}, "values": {"mean_charges_e": {"Y": 1.6, "Ru": -3.3, "Al": 0.85, "Sn": -2.02}, "mean_basin_volumes_Å3": {"Y": 16.4, "Ru": 33.6, "Al": 14.2, "Sn": 36.1}}, "ground_state": {"method": "r²SCAN", "program": "our DFT code", "energy_above_hull_meV_per_atom": 51, "magnetic_order": "none"}, "run_times": {"this_property": ["Our DFT code, r²SCAN single point with Bader charges (9 atoms, 588 k-points): 31 s on 4 vCPUs (AMD EPYC)."]}}